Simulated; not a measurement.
{"formula": "CoSeI", "space_group": "Pmmn", "property": "orbital make-up of the electronic states", "method": {"name": "r²SCAN+rVV10, with Löwdin's projections of the states", "program": "our DFT code", "known_error": "In our tests on 61 crystals, our DFT code and VASP agreed within 0.05 eV on a centre and 1 point on a share nine times in ten, but another choice of orbitals often changes a share by 10 to 60% of itself, and typically moves a centre by 0.1 eV, or by 0.3 for an early metal's d and 0.7 for a metal's p."}, "notes": ["Our DFT code projects the states on free atoms' orbitals, made orthogonal by Löwdin's method, and our own script averages over energy, so counts and shares are approximate.", "A shell's centre is the mean energy of the middle 80% of its filled states, over all its element's atoms, and its marks are the means around their 10% and 90% points. Its count includes its share of the bonds, so a formally empty shell has one too.", "Energies are from the Fermi level, and states are counted down to −12 eV, or −17 for Se 4p and I 5p. A shell may have gaps between its marks, so its centre is a mean and needn't be a level. Weight in a distant band can pull a mark far out, and the centre too.", "Densities of states are of both spins, and are converged to about 5%, except beside narrow peaks and in dips. Those at the Fermi level are averaged over about 0.1 eV, so beside a steep edge they take in its tail.", "The rest of the states lies in shells that aren't named, such as most elements' outer s, or in no orbital, as between the atoms. Most metals' empty p shells aren't projected on, so their neighbours' counts and shares take in part of that weight.", "These states are calculated without spin–orbit coupling, which would split I 5p and Se 4p.", "The remaining notes are on the crystal's structure and ground state.", "Without a U, r²SCAN+rVV10 can turn an insulating oxide or halide with moments into a metal."], "caution": "The crystal's structure or ground state is in some doubt; see the notes after the results.", "structure": {"origin_choice": 2, "cell": {"a": 3.63, "b": 4.676, "c": 8.461}, "sites": [["Co", "2a", 0.25, 0.25, 0.1229], ["Se", "2b", 0.25, 0.75, 0.0584], ["I", "2b", 0.25, 0.75, 0.6623]], "relaxed_in": "r²SCAN+rVV10", "starting_structure": "a calculated one, made by putting other elements into a structure from the Materials Project or the Crystallography Open Database and relaxing it with the learned potential PET-OMat"}, "values": {"filled_shells": {"Co 3d": {"electrons_per_atom": 7.8, "centre_eV": -1.71, "lower_mark_eV": -3.8, "upper_mark_eV": -0.7}, "Se 4p": {"electrons_per_atom": 4.3, "centre_eV": -3.92, "lower_mark_eV": -6.2, "upper_mark_eV": -1.2}, "I 5p": {"electrons_per_atom": 5.2, "centre_eV": -2.79, "lower_mark_eV": -4.9, "upper_mark_eV": -0.7}}, "states_at_the_fermi_level_per_eV_per_atom": 0.27, "mean_states_per_eV_per_atom_in_ranges_from_the_fermi_level": {"−1.5 to 0 eV": 1.35, "−0.3 to 0 eV": 0.36, "0 to 0.3 eV": 0.21, "0 to 1.5 eV": 0.47}, "shares_at_the_fermi_level_percent": {"Co 3d": 51, "I 5p": 27, "Se 4p": 19, "the rest": 4}, "states_at_the_fermi_level_per_eV_per_atom_of_its_element": {"Co 3d": 0.42, "Se 4p": 0.16, "I 5p": 0.22}}, "ground_state": {"method": "r²SCAN+rVV10", "program": "our DFT code", "energy_above_hull_meV_per_atom": 70, "magnetic_order": "ferromagnetic", "kind_of_order_is_decided_in_this_method": false}, "notes_on_the_results": {"notes": ["Within 1.5 eV of the Fermi level the density of states, per eV and atom and averaged over about 0.1 eV, is highest (2.26) at −1.30 eV. It stays above half of that from −1.43 to −0.58 eV. Within 1.5 eV of the Fermi level it is lowest (0.18) at +0.35 eV.", "The remaining notes are on the crystal's structure and ground state.", "The magnetic order is undecided, since the lowest states are too close to rank with confidence. DFT often gives a metal weak moments that the real one lacks, so this one's may not be real."]}, "run_times": {"this_property": ["Our DFT code, r²SCAN+rVV10 single point with density of states (6 atoms, 400 k-points, 2,016-point k-mesh for the density of states, spin-polarised): 25 s on 16 vCPUs (AMD EPYC)."]}}